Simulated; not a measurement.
{"material": "Zn on GaP(110)", "family": "semiconductors under one contact", "design": {"semiconductor": "GaP", "face": "(110)", "contact": "Zn"}, "name": "Zn on GaP(110)", "semiconductor": "GaP", "semiconductor_face": "(110)", "contact": "Zn", "contact_structure": "hcp", "contact_space_group": "P6_3/mmc", "spin": "none, so any magnetic order is left out", "terminating_element": null, "segregated_element": null, "method": "Periodic cells of alternating semiconductor and contact, each with two interfaces and its own orientation of the contact, which takes the strain. The learned potential PET-MAD chose each cell's endings and arrangement. Our DFT code then relaxed all but the semiconductor's middle in r²SCAN (PAW, 480 eV). A barrier joins r²SCAN's Fermi level to the bulk's HSE06 band edges through the electrostatic potential in that middle, with spin–orbit coupling in the valence edge. It and the interface energy are means of the cell's two interfaces. The interface energy is against the bulk semiconductor and the strained contact, whose strain energy is the learned potential's, at the chemical potentials given, which are in the middle of any range that is left free, and against the pure element for any added atoms. That with no reservoir has each cell at the potentials that favour it least, of those that the two crystals allow. A relaxation has settled once its forces are under 0.12 eV/Å and the next step promises under 0.03 eV, or once they are under 0.35 eV/Å and two steps have gained under 0.03 eV.", "check_against_measurements": {"summary": "The calculated electron barriers were compared with 84 published values, for cleanly laid metals and a few silicides on 16 semiconductors, and their difference between two semiconductors under one contact was 0.42 eV off (root mean square), or 0.38 eV without two partly finished cases. Diamond, SiC, GaN and ZnO were then set aside, as their barriers had been 0.6 to 1.2 eV off in separate checks of changing the contact, and on the other eleven it was 0.30 eV off, against 0.58 eV for predicting none, with barriers that were 0.16 eV too low on average, and nearly 0.4 eV on ZnS, ZnTe and CdTe. The difference between two contacts on one III–V crystal was worse than predicting none, and so was that between two nitrides or other such compounds on Si or Ge. On Ge, counting a later comparison, six of the seven contacts that were calculated under 0.35 eV measure 0.49 to 0.60. The ordered alloys, InAs, GaSb, AlSb, AlP, BP, BAs, BeTe, CdSe, the polar faces of CdS, compound contacts on any of these but Si and Ge, hole barriers, interface energies and the effect of changing the face are unchecked.", "properties": {"electron barrier": {"bar": "missed, with an error in a change of 0.42 eV, against a bar of 0.40 and 1.50 for predicting no change, once two partly finished cases are counted", "least_change_taken_as_resolved": "0.45 eV"}}, "failed": {"a barrier's change between two contacts on one III–V crystal": "an error in a change of 0.22 eV, against a bar of 0.40 and 0.17 for predicting no change", "a barrier's change between two nitrides or other such compounds on Si or Ge": "an error in a change of 0.36 eV, against a bar of 0.40 and 0.26 for predicting no change"}}, "notes": ["every interface is clean and at 0 K; the search lets the outer 3 to 4 Å of each crystal mix, which for a reactive metal can take up most or all of the contact, as that may be only 11 Å thick", "the search is short and can miss the lowest arrangement, and the barriers have no image lowering or band bending", "the k-mesh is shifted to leave out the zone's centre, so states at a band's very edge aren't sampled; a negative barrier means that the Fermi level lies in the band, and its size is rough", "VASP supplied the band edges' small steps from the k-mesh to the true extrema, and the spin–orbit shift"], "caution": "Some of these results are doubtful; see the notes after them.", "electron_barrier_eV": 1.42, "hole_barrier_eV": 0.82, "hse06_band_gap_eV": 2.23, "interface_energy_J_per_m2": 0.77, "interface_energy_with_no_reservoir_J_per_m2": 0.89, "values_are": "means over the cells", "cells_without_a_result": 0, "barrier_standard_error_eV": 0.07, "barrier_standard_error_is": "from the 0.14 eV by which such a contact's cells usually scatter", "chemical_potentials_against_the_elements_eV": {"Ga": -0.53, "P": -0.53, "Zn": 0.0}, "cells": [{"contact_face": "(0001)", "contact_strains_percent": [1.1, -5.2], "area_angstrom2": 63.0, "formula": "Ga36P39Zn62", "electron_barrier_eV": 1.46, "hole_barrier_eV": 0.78, "interface_energy_J_per_m2": 0.72, "rough_electron_barriers_at_the_semiconductors_upper_and_lower_faces_from_the_field_in_its_middle_eV": [1.37, 1.54], "k_mesh": [4, 4, 1], "largest_force_eV_per_angstrom": 0.039, "relaxation_settled": true, "thickest_mixed_layer_angstrom": 0.4, "contact_atoms": 62, "contact_atoms_over_3.6_angstrom_from_the_semiconductors": 44, "structure_from_the_learned_potential": {"lattice_angstrom": [[3.854, 5.45, 0.0], [-7.707, 5.45, 0.0], [-2.94, 0.373, 39.386]], "species": ["Zn", "Zn", "Zn", "Zn", "Zn", "Zn", "Zn", "Zn", "Zn", "Zn", "Zn", "Zn", "Zn", "Zn", "Zn", "Zn", "Zn", "Zn", "P", "P", "Ga", "Ga", "P", "P", "P", "P", "Ga", "Ga", "Ga", "Ga", "Ga", "Ga", "P", "P", "P", "Ga", "P", "Ga", "P", "Ga", "P", "Ga", "P", "Ga", "P", "Ga", "P", "Ga", "P", "Ga", "P", "Ga", "P", "Ga", "P", "Ga", "P", "Ga", "P", "Ga", "P", "Ga", "P", "Ga", "P", "Ga", "P", "Ga", "P", "Ga", "P", "Ga", "P", "Ga", "P", "Ga", "P", "P", "P", "P", "Ga", "Ga", "Ga", "Ga", "Ga", "Ga", "P", "P", "P", "P", "P", "Zn", "Zn", "Ga", "P", "Zn", "Zn", "Zn", "Zn", "Zn", "Zn", "Zn", "Zn", "Zn", "Zn", "Zn", "Zn", "Zn", "Zn", "Zn", "Zn", "Zn", "Zn", "Zn", "Zn", "Zn", "Zn", "Zn", "Zn", "Zn", "Zn", "Zn", "Zn", "Zn", "Zn", "Zn", "Zn", "Zn", "Zn", "Zn", "Zn", "Zn", "Zn", "Zn", "Zn", "Zn", "Zn"], "cartesian_positions_angstrom": [[0.421, 2.586, -16.107], [-5.333, 5.823, -16.042], [-2.906, 6.414, -15.6], [-4.692, 8.464, -15.718], [-0.341, 6.881, -15.879], [1.392, 4.975, -15.713], [-3.383, 3.816, -15.601], [-2.083, 8.926, -15.203], [-3.853, 10.932, -15.236], [-1.014, 4.513, -14.816], [-1.723, 2.05, -14.526], [-6.148, 7.033, -13.856], [-1.579, 6.888, -13.542], [-3.94, 5.315, -13.535], [-3.833, 8.015, -13.385], [0.686, 5.938, -13.148], [3.288, 6.029, -12.769], [-1.914, 2.763, -11.666], [0.028, 4.177, -11.712], [-3.835, 4.128, -11.592], [-1.881, 8.253, -11.486], [-5.844, 8.18, -11.53], [-3.896, 9.598, -11.466], [1.944, 6.856, -9.694], [-1.914, 6.827, -9.627], [-5.782, 6.811, -9.628], [-3.839, 5.465, -9.657], [0.036, 5.458, -9.688], [-3.878, 10.94, -9.489], [-1.922, 2.732, -7.741], [-1.903, 8.177, -7.695], [-5.788, 8.186, -7.704], [-3.843, 4.102, -7.72], [0.0, 4.103, -7.738], [-3.845, 9.518, -7.644], [-3.846, 5.453, -5.785], [-1.916, 6.808, -5.774], [-7.71, 5.469, -5.758], [-5.776, 6.814, -5.78], [0.012, 5.448, -5.795], [-1.926, 1.377, -5.794], [-1.927, 8.175, -3.854], [-3.854, 4.088, -3.854], [-5.781, 8.175, -3.854], [-3.854, 9.538, -3.854], [-1.927, 2.725, -3.854], [0.0, 4.088, -3.854], [-3.854, 5.45, -1.927], [-1.927, 6.812, -1.927], [-7.708, 5.45, -1.927], [-5.781, 6.812, -1.927], [0.0, 5.45, -1.927], [-1.927, 1.362, -1.927], [-1.927, 8.175, 0.0], [-3.854, 4.088, 0.0], [-5.781, 8.175, 0.0], [-3.854, 9.538, 0.0], [-1.927, 2.725, 0.0], [0.0, 4.088, 0.0], [-3.854, 5.45, 1.927], [-1.927, 6.812, 1.927], [-7.708, 5.45, 1.927], [-5.781, 6.812, 1.927], [0.0, 5.45, 1.927], [-1.927, 1.362, 1.927], [-1.927, 8.175, 3.854], [-3.854, 4.088, 3.854], [-5.781, 8.175, 3.854], [-3.854, 9.538, 3.854], [-1.927, 2.725, 3.854], [0.0, 4.088, 3.854], [-3.855, 5.449, 5.8], [-1.925, 6.815, 5.788], [-7.712, 5.449, 5.779], [-5.785, 6.807, 5.789], [-0.001, 5.452, 5.764], [-1.933, 1.358, 5.76], [-3.858, 9.511, 7.693], [-0.016, 4.079, 7.674], [-3.851, 4.1, 7.748], [-5.792, 8.164, 7.725], [-1.939, 2.724, 7.675], [-1.92, 8.167, 7.727], [-3.889, 10.919, 9.558], [-0.018, 5.504, 9.531], [-3.816, 5.459, 9.699], [1.911, 6.803, 9.571], [-5.78, 6.775, 9.67], [-1.934, 6.871, 9.708], [0.0, 4.113, 11.419], [-4.026, 9.696, 11.611], [-1.962, 8.45, 11.406], [-1.885, 2.756, 11.364], [-5.83, 8.157, 11.559], [-3.754, 4.156, 11.735], [2.948, 5.79, 13.282], [-3.178, 5.566, 13.59], [-0.052, 5.382, 13.348], [-3.689, 8.174, 13.565], [-0.155, 2.741, 13.578], [-5.411, 4.213, 13.703], [-5.825, 6.749, 13.824], [1.086, 7.604, 13.674], [-1.397, 7.215, 14.309], [1.436, 4.338, 15.268], [-3.825, 10.395, 15.709], [-3.562, 3.34, 15.793], [-1.052, 3.992, 15.63], [-2.69, 5.858, 16.22], [-5.207, 5.427, 15.952], [-4.532, 7.913, 15.944], [-0.217, 6.19, 16.841], [-2.117, 8.421, 16.625], [0.738, 1.952, 16.567], [-1.717, 1.432, 16.031], [-3.719, 6.93, 18.355], [-3.062, 9.428, 18.851], [-5.574, 9.031, 18.081], [-6.077, 6.454, 19.209], [3.045, 5.944, 18.333], [0.64, 5.393, 19.352], [-0.187, 2.961, 18.933], [1.184, 7.852, 18.366], [-1.238, 7.443, 19.23], [-1.887, 4.927, 18.676], [-4.405, 4.411, 18.259], [-2.592, 6.07, 21.167], [-2.006, 8.557, 21.512], [-4.475, 8.015, 20.689], [-5.002, 5.546, 21.68], [-3.665, 10.474, 21.106], [1.636, 4.598, 21.765], [0.838, 2.129, 21.498], [-1.617, 1.552, 20.796], [-0.137, 6.722, 21.796], [-0.898, 4.13, 21.266], [-3.435, 3.65, 20.738]]}, "structure_relaxed_in_r2scan": {"lattice_angstrom": [[3.854, 5.45, 0.0], [-7.707, 5.45, 0.0], [-2.96, 0.399, 39.448]], "species": ["Zn", "Zn", "Zn", "Zn", "Zn", "Zn", "Zn", "Zn", "Zn", "Zn", "Zn", "Zn", "Zn", "Zn", "Zn", "Zn", "Zn", "Zn", "P", "P", "Ga", "Ga", "P", "P", "P", "P", "Ga", "Ga", "Ga", "Ga", "Ga", "Ga", "P", "P", "P", "Ga", "P", "Ga", "P", "Ga", "P", "Ga", "P", "Ga", "P", "Ga", "P", "Ga", "P", "Ga", "P", "Ga", "P", "Ga", "P", "Ga", "P", "Ga", "P", "Ga", "P", "Ga", "P", "Ga", "P", "Ga", "P", "Ga", "P", "Ga", "P", "Ga", "P", "Ga", "P", "Ga", "P", "P", "P", "P", "Ga", "Ga", "Ga", "Ga", "Ga", "Ga", "P", "P", "P", "P", "P", "Zn", "Zn", "Ga", "P", "Zn", "Zn", "Zn", "Zn", "Zn", "Zn", "Zn", "Zn", "Zn", "Zn", "Zn", "Zn", "Zn", "Zn", "Zn", "Zn", "Zn", "Zn", "Zn", "Zn", "Zn", "Zn", "Zn", "Zn", "Zn", "Zn", "Zn", "Zn", "Zn", "Zn", "Zn", "Zn", "Zn", "Zn", "Zn", "Zn", "Zn", "Zn", "Zn", "Zn", "Zn", "Zn"], "cartesian_positions_angstrom": [[0.418, 2.564, -16.102], [-5.318, 5.831, -16.044], [-2.854, 6.415, -15.638], [-4.678, 8.442, -15.704], [-0.299, 6.877, -15.809], [1.386, 4.956, -15.705], [-3.353, 3.825, -15.612], [-2.054, 8.942, -15.157], [-3.847, 10.935, -15.276], [-1.026, 4.516, -14.817], [-1.724, 2.037, -14.519], [-6.133, 6.99, -13.824], [-1.577, 6.895, -13.523], [-3.982, 5.292, -13.572], [-3.83, 7.975, -13.371], [0.658, 5.923, -13.176], [3.289, 6.006, -12.803], [-1.922, 2.758, -11.658], [0.012, 4.187, -11.72], [-3.843, 4.132, -11.601], [-1.908, 8.283, -11.485], [-5.869, 8.186, -11.534], [-3.935, 9.604, -11.457], [1.929, 6.863, -9.682], [-1.929, 6.835, -9.63], [-5.795, 6.804, -9.624], [-3.846, 5.463, -9.664], [0.024, 5.471, -9.696], [-3.895, 10.942, -9.486], [-1.931, 2.736, -7.739], [-1.913, 8.179, -7.696], [-5.797, 8.185, -7.707], [-3.852, 4.108, -7.721], [-0.005, 4.109, -7.745], [-3.855, 9.519, -7.646], [-3.854, 5.452, -5.786], [-1.921, 6.81, -5.775], [-7.715, 5.464, -5.757], [-5.784, 6.817, -5.779], [0.006, 5.446, -5.795], [-1.929, 1.379, -5.793], [-1.927, 8.175, -3.854], [-3.854, 4.088, -3.854], [-5.781, 8.175, -3.854], [-3.854, 9.538, -3.854], [-1.927, 2.725, -3.854], [0.0, 4.088, -3.854], [-3.854, 5.45, -1.927], [-1.927, 6.812, -1.927], [-7.708, 5.45, -1.927], [-5.781, 6.812, -1.927], [0.0, 5.45, -1.927], [-1.927, 1.362, -1.927], [-1.927, 8.175, 0.0], [-3.854, 4.088, 0.0], [-5.781, 8.175, 0.0], [-3.854, 9.538, 0.0], [-1.927, 2.725, 0.0], [0.0, 4.088, 0.0], [-3.854, 5.45, 1.927], [-1.927, 6.812, 1.927], [-7.708, 5.45, 1.927], [-5.781, 6.812, 1.927], [0.0, 5.45, 1.927], [-1.927, 1.362, 1.927], [-1.927, 8.175, 3.854], [-3.854, 4.088, 3.854], [-5.781, 8.175, 3.854], [-3.854, 9.538, 3.854], [-1.927, 2.725, 3.854], [0.0, 4.088, 3.854], [-3.855, 5.447, 5.795], [-1.925, 6.814, 5.787], [-7.711, 5.448, 5.774], [-5.783, 6.81, 5.784], [-0.003, 5.449, 5.761], [-1.932, 1.357, 5.76], [-3.853, 9.514, 7.688], [-0.015, 4.079, 7.67], [-3.854, 4.1, 7.745], [-5.79, 8.169, 7.714], [-1.941, 2.726, 7.67], [-1.919, 8.166, 7.723], [-3.889, 10.923, 9.554], [-0.014, 5.505, 9.531], [-3.82, 5.465, 9.693], [1.909, 6.805, 9.564], [-5.782, 6.781, 9.644], [-1.932, 6.87, 9.698], [-0.018, 4.099, 11.419], [-4.038, 9.718, 11.607], [-1.965, 8.436, 11.415], [-1.909, 2.754, 11.366], [-5.826, 8.171, 11.529], [-3.764, 4.17, 11.727], [2.997, 5.734, 13.37], [-3.16, 5.546, 13.585], [0.023, 5.363, 13.347], [-3.682, 8.122, 13.495], [-0.164, 2.715, 13.589], [-5.422, 4.211, 13.68], [-5.844, 6.769, 13.798], [1.136, 7.577, 13.714], [-1.373, 7.196, 14.3], [1.408, 4.368, 15.311], [-3.845, 10.392, 15.821], [-3.591, 3.307, 15.795], [-1.081, 3.999, 15.59], [-2.714, 5.844, 16.204], [-5.233, 5.431, 15.92], [-4.575, 7.924, 15.874], [-0.223, 6.19, 16.848], [-2.165, 8.407, 16.61], [0.731, 1.97, 16.501], [-1.728, 1.414, 16.113], [-3.71, 6.962, 18.369], [-3.051, 9.444, 18.851], [-5.557, 9.067, 18.046], [-6.04, 6.431, 19.246], [3.077, 5.978, 18.392], [0.687, 5.398, 19.378], [-0.154, 2.976, 18.937], [1.197, 7.883, 18.396], [-1.23, 7.449, 19.222], [-1.841, 4.936, 18.657], [-4.409, 4.444, 18.234], [-2.614, 6.093, 21.165], [-2.01, 8.552, 21.537], [-4.477, 8.03, 20.74], [-5.002, 5.524, 21.734], [-3.663, 10.508, 21.138], [1.653, 4.597, 21.805], [0.837, 2.138, 21.5], [-1.625, 1.589, 20.82], [-0.148, 6.705, 21.846], [-0.926, 4.145, 21.338], [-3.455, 3.655, 20.77]]}}, {"contact_face": "(0001)", "contact_strains_percent": [1.1, -5.2], "area_angstrom2": 63.0, "formula": "Ga37P39Zn60", "electron_barrier_eV": 1.49, "hole_barrier_eV": 0.74, "interface_energy_J_per_m2": 0.73, "k_mesh": [4, 4, 1], "largest_force_eV_per_angstrom": 0.038, "relaxation_settled": true, "thickest_mixed_layer_angstrom": 0.3, "contact_atoms": 60, "contact_atoms_over_3.6_angstrom_from_the_semiconductors": 44, "structure_from_the_learned_potential": {"lattice_angstrom": [[3.854, 5.45, 0.0], [-7.707, 5.45, 0.0], [3.764, -1.024, 39.185]], "species": ["Zn", "Zn", "Zn", "Zn", "Zn", "Zn", "Zn", "Zn", "Zn", "Zn", "Zn", "Zn", "Zn", "Zn", "Zn", "Zn", "Zn", "Zn", "P", "P", "Ga", "Ga", "P", "Zn", "P", "P", "P", "Ga", "Ga", "Ga", "Ga", "Ga", "Ga", "P", "P", "P", "Ga", "P", "Ga", "P", "Ga", "P", "Ga", "P", "Ga", "P", "Ga", "P", "Ga", "P", "Ga", "P", "Ga", "P", "Ga", "P", "Ga", "P", "Ga", "P", "Ga", "P", "Ga", "P", "Ga", "P", "Ga", "P", "Ga", "P", "Ga", "P", "Ga", "P", "Ga", "P", "Ga", "P", "P", "P", "P", "Ga", "Ga", "Ga", "Ga", "Ga", "Ga", "P", "P", "P", "P", "P", "Ga", "P", "Ga", "Zn", "Zn", "Zn", "Zn", "Zn", "Zn", "Zn", "Zn", "Zn", "Zn", "Zn", "Zn", "Zn", "Zn", "Zn", "Zn", "Zn", "Zn", "Zn", "Zn", "Zn", "Zn", "Zn", "Zn", "Zn", "Zn", "Zn", "Zn", "Zn", "Zn", "Zn", "Zn", "Zn", "Zn", "Zn", "Zn", "Zn", "Zn", "Zn", "Zn", "Zn"], "cartesian_positions_angstrom": [[-5.63, 8.061, -16.304], [-2.45, 2.094, -16.278], [-3.216, 7.056, -16.35], [-0.727, 6.111, -15.808], [0.0, 1.043, -15.915], [-1.09, 8.677, -15.822], [-0.401, 3.598, -15.772], [-3.506, 9.432, -15.408], [-5.293, 5.734, -15.292], [1.789, 5.004, -15.269], [-2.817, 4.663, -15.167], [-2.165, 7.023, -13.89], [1.1, 2.714, -13.847], [-1.445, 1.608, -13.798], [0.14, 8.143, -13.594], [0.054, 5.508, -13.396], [-6.915, 5.741, -13.251], [-4.184, 5.821, -13.031], [-3.804, 9.642, -11.67], [-0.02, 4.13, -11.569], [-1.941, 2.788, -11.562], [-2.006, 8.149, -11.577], [-3.926, 4.111, -11.456], [-5.724, 8.317, -11.443], [1.941, 6.822, -9.672], [-5.76, 6.849, -9.653], [-1.932, 6.806, -9.644], [-3.811, 10.914, -9.67], [0.009, 5.468, -9.624], [-3.872, 5.478, -9.515], [-1.91, 2.723, -7.721], [-5.768, 8.182, -7.714], [-1.938, 8.183, -7.714], [-3.85, 9.559, -7.726], [0.01, 4.096, -7.706], [-3.849, 4.066, -7.659], [-3.852, 5.458, -5.764], [-1.928, 6.816, -5.783], [-7.699, 5.452, -5.787], [-5.776, 6.82, -5.781], [0.002, 5.456, -5.781], [-1.919, 1.363, -5.786], [-1.927, 8.175, -3.854], [-3.854, 4.088, -3.854], [-5.781, 8.175, -3.854], [-3.854, 9.538, -3.854], [-1.927, 2.725, -3.854], [0.0, 4.088, -3.854], [-3.854, 5.45, -1.927], [-1.927, 6.812, -1.927], [-7.708, 5.45, -1.927], [-5.781, 6.812, -1.927], [0.0, 5.45, -1.927], [-1.927, 1.362, -1.927], [-1.927, 8.175, 0.0], [-3.854, 4.088, 0.0], [-5.781, 8.175, 0.0], [-3.854, 9.538, 0.0], [-1.927, 2.725, 0.0], [0.0, 4.088, 0.0], [-3.854, 5.45, 1.927], [-1.927, 6.812, 1.927], [-7.708, 5.45, 1.927], [-5.781, 6.812, 1.927], [0.0, 5.45, 1.927], [-1.927, 1.362, 1.927], [-1.927, 8.175, 3.854], [-3.854, 4.088, 3.854], [-5.781, 8.175, 3.854], [-3.854, 9.538, 3.854], [-1.927, 2.725, 3.854], [0.0, 4.088, 3.854], [-3.861, 5.454, 5.77], [-1.933, 6.811, 5.784], [-7.707, 5.452, 5.776], [-5.785, 6.817, 5.783], [-0.004, 5.45, 5.784], [-1.927, 1.36, 5.785], [-3.858, 4.063, 7.67], [-0.005, 4.091, 7.711], [-3.866, 9.54, 7.698], [-1.942, 8.174, 7.718], [-1.924, 2.719, 7.719], [-5.789, 8.178, 7.717], [-3.883, 5.458, 9.54], [-3.864, 10.932, 9.591], [-0.001, 5.436, 9.647], [-1.939, 6.788, 9.644], [-5.783, 6.82, 9.644], [1.906, 6.831, 9.675], [-3.914, 4.133, 11.509], [-3.79, 9.585, 11.544], [-1.927, 2.771, 11.598], [0.004, 4.099, 11.583], [-1.966, 8.101, 11.594], [-5.832, 8.034, 11.62], [-6.964, 5.876, 13.081], [-4.334, 5.767, 13.169], [-0.034, 5.496, 13.41], [2.4, 4.408, 13.322], [-0.028, 8.1, 13.593], [-1.661, 1.444, 13.744], [-2.226, 6.92, 13.818], [-5.808, 7.653, 14.459], [-3.172, 4.327, 15.332], [-0.655, 3.337, 15.237], [1.408, 4.816, 15.556], [-5.667, 5.222, 15.423], [-3.909, 9.171, 15.554], [-1.432, 8.314, 16.148], [-0.21, 0.876, 15.77], [-3.618, 6.753, 15.941], [-1.03, 5.785, 15.809], [1.208, 7.419, 16.249], [-4.321, 5.094, 17.791], [-4.518, 7.715, 18.293], [0.794, 3.268, 18.838], [-1.734, 4.104, 17.753], [-2.49, 9.237, 18.811], [2.801, 4.702, 17.812], [0.347, 5.635, 18.006], [-2.11, 6.646, 18.27], [-6.641, 6.27, 17.998], [-1.279, 1.751, 18.522], [-3.797, 2.754, 18.662], [-2.847, 4.845, 20.242], [-3.237, 7.377, 20.689], [-5.65, 8.438, 21.216], [-0.448, 4.013, 21.441], [-1.003, 9.004, 21.367], [-3.488, 9.871, 21.22], [1.682, 5.354, 20.317], [-0.772, 6.426, 20.522], [-5.351, 5.894, 20.323], [-0.096, 1.487, 20.797], [1.379, 7.916, 21.029]]}, "structure_relaxed_in_r2scan": {"lattice_angstrom": [[3.854, 5.45, 0.0], [-7.707, 5.45, 0.0], [3.772, -1.138, 39.256]], "species": ["Zn", "Zn", "Zn", "Zn", "Zn", "Zn", "Zn", "Zn", "Zn", "Zn", "Zn", "Zn", "Zn", "Zn", "Zn", "Zn", "Zn", "Zn", "P", "P", "Ga", "Ga", "P", "Zn", "P", "P", "P", "Ga", "Ga", "Ga", "Ga", "Ga", "Ga", "P", "P", "P", "Ga", "P", "Ga", "P", "Ga", "P", "Ga", "P", "Ga", "P", "Ga", "P", "Ga", "P", "Ga", "P", "Ga", "P", "Ga", "P", "Ga", "P", "Ga", "P", "Ga", "P", "Ga", "P", "Ga", "P", "Ga", "P", "Ga", "P", "Ga", "P", "Ga", "P", "Ga", "P", "Ga", "P", "P", "P", "P", "Ga", "Ga", "Ga", "Ga", "Ga", "Ga", "P", "P", "P", "P", "P", "Ga", "P", "Ga", "Zn", "Zn", "Zn", "Zn", "Zn", "Zn", "Zn", "Zn", "Zn", "Zn", "Zn", "Zn", "Zn", "Zn", "Zn", "Zn", "Zn", "Zn", "Zn", "Zn", "Zn", "Zn", "Zn", "Zn", "Zn", "Zn", "Zn", "Zn", "Zn", "Zn", "Zn", "Zn", "Zn", "Zn", "Zn", "Zn", "Zn", "Zn", "Zn", "Zn", "Zn"], "cartesian_positions_angstrom": [[-5.628, 8.082, -16.28], [-2.482, 2.107, -16.286], [-3.22, 7.086, -16.302], [-0.738, 6.12, -15.793], [-0.016, 1.048, -15.964], [-1.098, 8.686, -15.805], [-0.409, 3.599, -15.811], [-3.524, 9.457, -15.392], [-5.3, 5.754, -15.311], [1.783, 5.024, -15.284], [-2.798, 4.677, -15.144], [-2.167, 6.991, -13.845], [1.0, 2.746, -13.824], [-1.425, 1.532, -13.758], [0.177, 8.104, -13.623], [0.046, 5.498, -13.432], [-6.904, 5.76, -13.259], [-4.188, 5.759, -13.052], [-3.808, 9.663, -11.677], [-0.015, 4.135, -11.587], [-1.938, 2.795, -11.563], [-2.033, 8.139, -11.577], [-3.938, 4.08, -11.457], [-5.72, 8.336, -11.42], [1.949, 6.827, -9.667], [-5.757, 6.841, -9.645], [-1.94, 6.794, -9.636], [-3.811, 10.915, -9.672], [0.017, 5.478, -9.63], [-3.873, 5.463, -9.52], [-1.91, 2.724, -7.721], [-5.77, 8.181, -7.715], [-1.939, 8.175, -7.712], [-3.849, 9.555, -7.73], [0.011, 4.098, -7.715], [-3.851, 4.063, -7.659], [-3.854, 5.455, -5.763], [-1.926, 6.813, -5.782], [-7.701, 5.448, -5.788], [-5.777, 6.82, -5.782], [0.004, 5.452, -5.783], [-1.918, 1.364, -5.787], [-1.927, 8.175, -3.854], [-3.854, 4.088, -3.854], [-5.781, 8.175, -3.854], [-3.854, 9.538, -3.854], [-1.927, 2.725, -3.854], [0.0, 4.088, -3.854], [-3.854, 5.45, -1.927], [-1.927, 6.812, -1.927], [-7.708, 5.45, -1.927], [-5.781, 6.812, -1.927], [0.0, 5.45, -1.927], [-1.927, 1.362, -1.927], [-1.927, 8.175, 0.0], [-3.854, 4.088, 0.0], [-5.781, 8.175, 0.0], [-3.854, 9.538, 0.0], [-1.927, 2.725, 0.0], [0.0, 4.088, 0.0], [-3.854, 5.45, 1.927], [-1.927, 6.812, 1.927], [-7.708, 5.45, 1.927], [-5.781, 6.812, 1.927], [0.0, 5.45, 1.927], [-1.927, 1.362, 1.927], [-1.927, 8.175, 3.854], [-3.854, 4.088, 3.854], [-5.781, 8.175, 3.854], [-3.854, 9.538, 3.854], [-1.927, 2.725, 3.854], [0.0, 4.088, 3.854], [-3.861, 5.455, 5.765], [-1.932, 6.812, 5.783], [-7.708, 5.453, 5.774], [-5.783, 6.82, 5.783], [-0.002, 5.45, 5.78], [-1.927, 1.364, 5.785], [-3.86, 4.069, 7.669], [-0.002, 4.097, 7.709], [-3.863, 9.551, 7.702], [-1.944, 8.178, 7.711], [-1.925, 2.727, 7.714], [-5.785, 8.187, 7.711], [-3.883, 5.46, 9.542], [-3.858, 10.954, 9.596], [0.003, 5.45, 9.641], [-1.94, 6.791, 9.63], [-5.775, 6.832, 9.629], [1.906, 6.847, 9.669], [-3.939, 4.15, 11.528], [-3.778, 9.618, 11.548], [-1.945, 2.8, 11.593], [-0.007, 4.12, 11.571], [-1.979, 8.106, 11.586], [-5.858, 8.032, 11.615], [-6.971, 5.905, 13.082], [-4.355, 5.768, 13.211], [0.005, 5.507, 13.414], [2.389, 4.414, 13.285], [0.048, 8.083, 13.641], [-1.606, 1.452, 13.724], [-2.192, 6.897, 13.788], [-5.881, 7.699, 14.472], [-3.14, 4.406, 15.281], [-0.646, 3.367, 15.235], [1.441, 4.866, 15.554], [-5.681, 5.3, 15.443], [-3.908, 9.213, 15.534], [-1.427, 8.38, 16.1], [-0.22, 0.919, 15.793], [-3.638, 6.812, 15.887], [-0.992, 5.835, 15.82], [1.175, 7.461, 16.209], [-4.333, 5.066, 17.74], [-4.564, 7.671, 18.283], [0.773, 3.246, 18.809], [-1.72, 4.103, 17.75], [-2.509, 9.201, 18.788], [2.808, 4.661, 17.816], [0.354, 5.643, 18.084], [-2.128, 6.616, 18.289], [-6.671, 6.219, 18.067], [-1.312, 1.714, 18.493], [-3.813, 2.75, 18.697], [-2.824, 4.819, 20.261], [-3.215, 7.373, 20.742], [-5.657, 8.383, 21.266], [-0.432, 3.971, 21.494], [-1.022, 8.961, 21.404], [-3.516, 9.864, 21.244], [1.719, 5.313, 20.4], [-0.741, 6.4, 20.555], [-5.304, 5.856, 20.341], [-0.07, 1.458, 20.775], [1.371, 7.884, 21.112]]}}, {"contact_face": "(10-10)", "contact_strains_percent": [3.9, -3.6], "area_angstrom2": 63.0, "formula": "Ga40P42Zn59", "electron_barrier_eV": 1.36, "hole_barrier_eV": 0.87, "interface_energy_J_per_m2": 0.74, "k_mesh": [6, 2, 1], "largest_force_eV_per_angstrom": 0.045, "relaxation_settled": true, "thickest_mixed_layer_angstrom": 0.2, "contact_atoms": 59, "contact_atoms_over_3.6_angstrom_from_the_semiconductors": 42, "structure_from_the_learned_potential": {"lattice_angstrom": [[0.0, 5.45, 0.0], [-11.561, 0.0, 0.0], [-1.822, 1.502, 40.326]], "species": ["Zn", "Zn", "Zn", "Zn", "Zn", "Zn", "Zn", "Zn", "Zn", "Zn", "Zn", "Zn", "Zn", "Zn", "Zn", "Zn", "Zn", "Zn", "Ga", "P", "Zn", "P", "P", "Ga", "P", "P", "P", "Ga", "Ga", "Ga", "Ga", "Ga", "Ga", "P", "P", "P", "Ga", "P", "Ga", "P", "Ga", "P", "Ga", "P", "Ga", "P", "Ga", "P", "Ga", "P", "Ga", "P", "Ga", "P", "Ga", "P", "Ga", "P", "Ga", "P", "Ga", "P", "Ga", "P", "Ga", "P", "Ga", "P", "Ga", "P", "Ga", "P", "Ga", "P", "Ga", "P", "Ga", "P", "P", "P", "P", "Ga", "Ga", "Ga", "Ga", "Ga", "Ga", "P", "P", "P", "Ga", "P", "P", "Ga", "P", "Ga", "Zn", "Ga", "P", "P", "Ga", "P", "Zn", "Zn", "Zn", "Zn", "Zn", "Zn", "Zn", "Zn", "Zn", "Zn", "Zn", "Zn", "Zn", "Zn", "Zn", "Zn", "Zn", "Zn", "Zn", "Zn", "Zn", "Zn", "Zn", "Zn", "Zn", "Zn", "Zn", "Zn", "Zn", "Zn", "Zn", "Zn", "Zn", "Zn", "Zn", "Zn", "Zn", "Zn", "Zn"], "cartesian_positions_angstrom": [[-9.937, 2.34, -16.001], [-5.107, 1.191, -15.962], [-2.851, 2.505, -15.863], [-7.668, 0.816, -15.934], [-0.607, 1.003, -15.848], [-7.721, 3.485, -15.669], [-0.573, 3.745, -15.589], [-9.852, 5.016, -15.49], [-2.846, 5.135, -15.498], [-5.241, 3.996, -15.425], [-8.956, 1.496, -13.756], [-6.409, 1.984, -13.857], [-1.98, 1.345, -13.693], [-11.276, 2.463, -13.543], [-3.98, 2.74, -13.512], [-7.246, 4.976, -13.666], [-11.465, 5.354, -13.484], [-4.374, 0.198, -13.365], [-9.57, 2.715, -11.556], [-11.517, 4.105, -11.557], [-1.954, 2.846, -11.531], [-3.911, 4.223, -11.544], [-7.69, 4.115, -11.558], [-5.782, 2.771, -11.44], [-1.921, 1.392, -9.693], [-9.624, 1.37, -9.643], [-5.769, 1.357, -9.598], [-7.703, 5.466, -9.626], [-0.005, 5.485, -9.614], [-3.821, 5.496, -9.548], [-1.911, 2.703, -7.732], [-9.63, 2.739, -7.712], [-5.782, 2.742, -7.685], [0.001, 4.091, -7.713], [-7.706, 4.098, -7.706], [-3.839, 4.073, -7.687], [0.001, 0.001, -5.781], [-1.921, 1.366, -5.784], [-7.708, 0.008, -5.776], [-9.635, 1.367, -5.786], [-3.843, 0.004, -5.774], [-5.776, 1.359, -5.776], [-9.634, 2.725, -3.854], [0.0, 4.088, -3.854], [-5.781, 2.725, -3.854], [-7.708, 4.088, -3.854], [-1.927, 2.725, -3.854], [-3.854, 4.088, -3.854], [-7.708, 0.0, -1.927], [-9.634, 1.362, -1.927], [-3.854, 0.0, -1.927], [-5.781, 1.362, -1.927], [0.0, 0.0, -1.927], [-1.927, 1.362, -1.927], [-5.781, 2.725, 0.0], [-7.708, 4.088, 0.0], [-1.927, 2.725, 0.0], [-3.854, 4.088, 0.0], [-9.634, 2.725, 0.0], [0.0, 4.088, 0.0], [-3.854, 0.0, 1.927], [-5.781, 1.362, 1.927], [0.0, 0.0, 1.927], [-1.927, 1.362, 1.927], [-7.708, 0.0, 1.927], [-9.634, 1.362, 1.927], [-1.927, 2.725, 3.854], [-3.854, 4.088, 3.854], [-9.634, 2.725, 3.854], [0.0, 4.088, 3.854], [-5.781, 2.725, 3.854], [-7.708, 4.088, 3.854], [-0.004, 0.001, 5.778], [-1.932, 1.361, 5.781], [-7.708, -0.002, 5.782], [-9.636, 1.357, 5.772], [-3.857, -0.002, 5.784], [-5.782, 1.359, 5.779], [-0.005, 4.084, 7.701], [-7.711, 4.078, 7.703], [-3.863, 4.085, 7.714], [-9.638, 2.721, 7.692], [-1.935, 2.728, 7.706], [-5.786, 2.718, 7.708], [-0.017, 5.456, 9.62], [-7.714, 5.422, 9.639], [-3.857, 5.451, 9.641], [-9.636, 1.345, 9.608], [-5.794, 1.343, 9.634], [-1.94, 1.366, 9.636], [-9.636, 2.752, 11.482], [-0.012, 4.072, 11.533], [-7.711, 4.096, 11.596], [-5.807, 2.74, 11.523], [-3.877, 4.068, 11.566], [-1.942, 2.724, 11.566], [-7.777, 5.55, 13.391], [-0.039, 5.403, 13.452], [-9.746, 1.425, 13.431], [-1.942, 1.306, 13.457], [-3.855, 5.394, 13.492], [-5.718, 1.461, 13.538], [-9.565, 2.785, 15.318], [-4.819, 2.96, 15.17], [-9.525, 5.35, 15.53], [-7.219, 1.406, 15.602], [-2.135, 2.003, 15.626], [-7.298, 4.081, 15.615], [-0.24, 4.184, 15.626], [-5.049, 5.364, 15.872], [-2.704, 4.496, 15.82], [-10.518, 1.364, 17.486], [-3.717, 2.553, 17.562], [-8.174, 2.636, 17.635], [-1.292, 0.296, 17.711], [-5.902, 1.219, 17.9], [-1.122, 2.936, 17.743], [-10.405, 4.113, 17.755], [-5.929, 3.913, 17.853], [-8.161, 5.368, 17.937], [-3.726, 5.231, 18.117], [-2.47, 2.698, 19.936], [-0.26, 4.026, 20.027], [-5.056, 2.632, 19.914], [-7.399, 1.244, 20.073], [-9.636, -0.099, 20.126], [-5.113, 5.356, 20.219], [-2.481, -0.006, 20.256], [-7.414, 3.961, 20.102], [-9.639, 2.603, 19.806], [-0.253, 1.266, 19.984], [-3.833, 2.536, 22.137], [-1.662, 3.952, 22.254], [-6.047, 1.191, 22.412], [-8.257, -0.148, 22.4], [-10.85, 5.349, 22.417], [-6.012, 3.93, 22.25], [-3.821, -0.06, 22.526], [-8.304, 2.579, 22.124], [-10.881, 2.572, 22.148], [-1.55, 1.229, 22.374]]}, "structure_relaxed_in_r2scan": {"lattice_angstrom": [[0.0, 5.45, 0.0], [-11.561, 0.0, 0.0], [-1.812, 1.505, 40.33]], "species": ["Zn", "Zn", "Zn", "Zn", "Zn", "Zn", "Zn", "Zn", "Zn", "Zn", "Zn", "Zn", "Zn", "Zn", "Zn", "Zn", "Zn", "Zn", "Ga", "P", "Zn", "P", "P", "Ga", "P", "P", "P", "Ga", "Ga", "Ga", "Ga", "Ga", "Ga", "P", "P", "P", "Ga", "P", "Ga", "P", "Ga", "P", "Ga", "P", "Ga", "P", "Ga", "P", "Ga", "P", "Ga", "P", "Ga", "P", "Ga", "P", "Ga", "P", "Ga", "P", "Ga", "P", "Ga", "P", "Ga", "P", "Ga", "P", "Ga", "P", "Ga", "P", "Ga", "P", "Ga", "P", "Ga", "P", "P", "P", "P", "Ga", "Ga", "Ga", "Ga", "Ga", "Ga", "P", "P", "P", "Ga", "P", "P", "Ga", "P", "Ga", "Zn", "Ga", "P", "P", "Ga", "P", "Zn", "Zn", "Zn", "Zn", "Zn", "Zn", "Zn", "Zn", "Zn", "Zn", "Zn", "Zn", "Zn", "Zn", "Zn", "Zn", "Zn", "Zn", "Zn", "Zn", "Zn", "Zn", "Zn", "Zn", "Zn", "Zn", "Zn", "Zn", "Zn", "Zn", "Zn", "Zn", "Zn", "Zn", "Zn", "Zn", "Zn", "Zn", "Zn"], "cartesian_positions_angstrom": [[-9.928, 2.398, -15.983], [-5.102, 1.132, -15.902], [-2.846, 2.539, -15.806], [-7.664, 0.871, -15.942], [-0.578, 1.046, -15.824], [-7.722, 3.536, -15.65], [-0.568, 3.769, -15.612], [-9.844, 5.066, -15.538], [-2.814, 5.158, -15.584], [-5.214, 3.907, -15.458], [-8.978, 1.544, -13.765], [-6.444, 2.016, -13.861], [-2.0, 1.263, -13.662], [-11.351, 2.455, -13.52], [-4.015, 2.643, -13.469], [-7.286, 5.038, -13.654], [-11.418, 5.348, -13.503], [-4.329, 0.086, -13.449], [-9.578, 2.73, -11.566], [-11.52, 4.108, -11.567], [-1.961, 2.835, -11.546], [-3.924, 4.211, -11.554], [-7.686, 4.118, -11.557], [-5.792, 2.759, -11.453], [-1.923, 1.395, -9.69], [-9.626, 1.373, -9.644], [-5.773, 1.353, -9.596], [-7.707, 5.463, -9.625], [-0.01, 5.49, -9.62], [-3.822, 5.496, -9.563], [-1.914, 2.706, -7.732], [-9.632, 2.738, -7.714], [-5.782, 2.741, -7.691], [0.001, 4.092, -7.717], [-7.707, 4.098, -7.703], [-3.84, 4.077, -7.694], [0.001, -0.001, -5.782], [-1.92, 1.366, -5.784], [-7.71, 0.007, -5.776], [-9.636, 1.368, -5.786], [-3.844, 0.002, -5.776], [-5.777, 1.361, -5.777], [-9.634, 2.725, -3.854], [0.0, 4.088, -3.854], [-5.781, 2.725, -3.854], [-7.708, 4.088, -3.854], [-1.927, 2.725, -3.854], [-3.854, 4.088, -3.854], [-7.708, 0.0, -1.927], [-9.634, 1.362, -1.927], [-3.854, 0.0, -1.927], [-5.781, 1.362, -1.927], [0.0, 0.0, -1.927], [-1.927, 1.362, -1.927], [-5.781, 2.725, 0.0], [-7.708, 4.088, 0.0], [-1.927, 2.725, 0.0], [-3.854, 4.088, 0.0], [-9.634, 2.725, 0.0], [0.0, 4.088, 0.0], [-3.854, 0.0, 1.927], [-5.781, 1.362, 1.927], [0.0, 0.0, 1.927], [-1.927, 1.362, 1.927], [-7.708, 0.0, 1.927], [-9.634, 1.362, 1.927], [-1.927, 2.725, 3.854], [-3.854, 4.088, 3.854], [-9.634, 2.725, 3.854], [0.0, 4.088, 3.854], [-5.781, 2.725, 3.854], [-7.708, 4.088, 3.854], [-0.006, -0.0, 5.778], [-1.933, 1.362, 5.78], [-7.709, -0.0, 5.778], [-9.639, 1.358, 5.772], [-3.857, -0.003, 5.782], [-5.781, 1.36, 5.777], [-0.006, 4.088, 7.704], [-7.712, 4.082, 7.699], [-3.861, 4.088, 7.713], [-9.64, 2.723, 7.692], [-1.934, 2.727, 7.704], [-5.786, 2.72, 7.704], [-0.015, 5.461, 9.627], [-7.714, 5.433, 9.633], [-3.856, 5.458, 9.641], [-9.636, 1.352, 9.608], [-5.793, 1.351, 9.628], [-1.936, 1.372, 9.634], [-9.637, 2.766, 11.482], [-0.007, 4.09, 11.543], [-7.71, 4.098, 11.574], [-5.801, 2.746, 11.522], [-3.869, 4.07, 11.555], [-1.934, 2.728, 11.569], [-7.766, 5.564, 13.353], [-0.014, 5.418, 13.483], [-9.727, 1.457, 13.438], [-1.933, 1.308, 13.448], [-3.844, 5.386, 13.496], [-5.703, 1.453, 13.511], [-9.566, 2.727, 15.401], [-4.894, 2.878, 15.261], [-9.552, 5.325, 15.526], [-7.252, 1.379, 15.59], [-2.16, 2.121, 15.576], [-7.307, 4.056, 15.596], [-0.267, 4.144, 15.631], [-5.077, 5.33, 15.855], [-2.714, 4.547, 15.818], [-10.479, 1.307, 17.552], [-3.702, 2.563, 17.579], [-8.156, 2.624, 17.68], [-1.274, 0.255, 17.708], [-5.89, 1.233, 17.917], [-1.121, 2.873, 17.768], [-10.409, 4.06, 17.765], [-5.93, 3.912, 17.865], [-8.151, 5.35, 17.902], [-3.71, 5.215, 18.098], [-2.491, 2.714, 19.982], [-0.271, 4.031, 20.045], [-5.038, 2.649, 19.957], [-7.395, 1.213, 20.075], [-9.636, -0.094, 20.077], [-5.094, 5.36, 20.197], [-2.474, 0.007, 20.23], [-7.399, 3.96, 20.132], [-9.635, 2.618, 19.87], [-0.258, 1.288, 19.98], [-3.846, 2.592, 22.222], [-1.644, 3.974, 22.267], [-6.049, 1.21, 22.391], [-8.268, -0.145, 22.414], [-10.823, 5.348, 22.388], [-6.03, 3.964, 22.306], [-3.823, -0.071, 22.496], [-8.278, 2.577, 22.146], [-10.868, 2.58, 22.191], [-1.556, 1.245, 22.354]]}}, {"contact_face": "(0001)", "contact_strains_percent": [-2.2, -4.2], "area_angstrom2": 84.0, "formula": "Ga52P52Zn90", "electron_barrier_eV": 1.35, "hole_barrier_eV": 0.89, "interface_energy_J_per_m2": 0.9, "k_mesh": [4, 4, 1], "largest_force_eV_per_angstrom": 0.074, "relaxation_settled": true, "thickest_mixed_layer_angstrom": 0.0, "contact_atoms": 90, "contact_atoms_over_3.6_angstrom_from_the_semiconductors": 63, "structure_from_the_learned_potential": {"lattice_angstrom": [[-7.707, 0.0, 0.0], [-3.854, -10.9, 0.0], [-0.028, -5.243, 41.554]], "species": ["Zn", "Zn", "Zn", "Zn", "Zn", "Zn", "Zn", "Zn", "Zn", "Zn", "Zn", "Zn", "Zn", "Zn", "Zn", "Zn", "Zn", "Zn", "Zn", "Zn", "Zn", "Zn", "Zn", "Zn", "Zn", "Zn", "Zn", "Zn", "Zn", "Zn", "Ga", "Ga", "P", "P", "Ga", "P", "P", "Ga", "P", "P", "P", "Ga", "Ga", "P", "Ga", "Ga", "Ga", "Ga", "Ga", "Ga", "P", "P", "P", "P", "Ga", "P", "Ga", "P", "Ga", "P", "Ga", "P", "Ga", "P", "Ga", "P", "Ga", "P", "Ga", "P", "Ga", "P", "Ga", "P", "Ga", "P", "Ga", "P", "Ga", "P", "Ga", "P", "Ga", "P", "Ga", "P", "Ga", "P", "Ga", "P", "Ga", "P", "Ga", "P", "Ga", "P", "Ga", "P", "Ga", "P", "Ga", "P", "Ga", "P", "Ga", "P", "Ga", "P", "Ga", "P", "P", "P", "P", "P", "Ga", "Ga", "Ga", "Ga", "Ga", "Ga", "P", "Ga", "Ga", "P", "P", "P", "Ga", "P", "P", "P", "P", "Ga", "Ga", "Ga", "Zn", "Zn", "Zn", "Zn", "Zn", "Zn", "Zn", "Zn", "Zn", "Zn", "Zn", "Zn", "Zn", "Zn", "Zn", "Zn", "Zn", "Zn", "Zn", "Zn", "Zn", "Zn", "Zn", "Zn", "Zn", "Zn", "Zn", "Zn", "Zn", "Zn", "Zn", "Zn", "Zn", "Zn", "Zn", "Zn", "Zn", "Zn", "Zn", "Zn", "Zn", "Zn", "Zn", "Zn", "Zn", "Zn", "Zn", "Zn", "Zn", "Zn", "Zn", "Zn", "Zn", "Zn", "Zn", "Zn", "Zn", "Zn", "Zn", "Zn"], "cartesian_positions_angstrom": [[-9.625, -7.899, -16.382], [-5.772, -5.661, -16.08], [-3.307, -5.728, -17.118], [-8.238, -5.726, -17.117], [-3.223, -1.35, -17.29], [-0.607, -1.35, -17.299], [-5.766, -10.14, -16.43], [-1.919, -3.606, -16.487], [-5.772, -1.294, -16.762], [-10.93, -10.019, -16.993], [-8.313, -10.02, -16.983], [-7.058, -3.494, -16.476], [-4.488, -3.498, -16.476], [-7.064, -7.851, -16.228], [-4.478, -7.854, -16.223], [-9.624, -6.018, -14.644], [-1.908, -1.514, -14.854], [-7.063, -1.746, -14.348], [-9.625, -10.48, -14.532], [-4.461, -1.743, -14.368], [-5.77, -8.599, -14.058], [-8.399, -3.864, -13.895], [-3.131, -3.862, -13.874], [-8.348, -8.381, -13.931], [-3.189, -8.382, -13.926], [-5.764, -3.962, -13.895], [-7.111, -6.094, -13.71], [-4.421, -6.092, -13.709], [-4.41, -10.634, -13.373], [-7.13, -10.633, -13.369], [-1.918, -2.755, -11.682], [-5.767, -2.541, -11.66], [-7.765, -1.251, -11.57], [-3.773, -1.248, -11.566], [-9.623, -8.144, -11.512], [-7.657, -6.835, -11.512], [-3.883, -6.838, -11.512], [-5.772, -8.239, -11.378], [-5.772, -4.014, -9.751], [-1.918, -4.056, -9.69], [-9.625, -9.554, -9.641], [-3.85, -5.39, -9.639], [-7.693, -5.389, -9.637], [-5.771, -9.606, -9.522], [-3.854, -0.023, -9.574], [-7.687, -0.024, -9.578], [-5.773, -2.747, -7.729], [-1.92, -2.734, -7.724], [-9.628, -8.145, -7.73], [-5.773, -8.145, -7.674], [-7.696, -6.78, -7.718], [-3.853, -6.779, -7.72], [-3.856, -1.388, -7.676], [-7.692, -1.389, -7.678], [-7.707, -5.446, -5.774], [-9.63, -9.523, -5.797], [-3.846, -5.446, -5.775], [-5.776, -9.537, -5.771], [-3.854, 0.005, -5.775], [-5.777, -4.096, -5.789], [0.01, 0.004, -5.775], [-1.923, -4.087, -5.783], [-5.781, -2.725, -3.854], [-7.708, -6.812, -3.854], [-1.927, -2.725, -3.854], [-3.854, -6.812, -3.854], [-5.781, -8.175, -3.854], [-3.854, -1.362, -3.854], [-9.634, -8.175, -3.854], [-7.708, -1.362, -3.854], [-3.854, 0.0, -1.927], [-5.781, -4.088, -1.927], [0.0, 0.0, -1.927], [-1.927, -4.088, -1.927], [-3.854, -5.45, -1.927], [-5.781, -9.538, -1.927], [-7.708, -5.45, -1.927], [-9.634, -9.538, -1.927], [-5.781, -8.175, 0.0], [-3.854, -1.362, 0.0], [-9.634, -8.175, 0.0], [-7.708, -1.362, 0.0], [-1.927, -2.725, 0.0], [-3.854, -6.812, 0.0], [-5.781, -2.725, 0.0], [-7.708, -6.812, 0.0], [-3.854, -5.45, 1.927], [-5.781, -9.538, 1.927], [-7.708, -5.45, 1.927], [-9.634, -9.538, 1.927], [-7.708, 0.0, 1.927], [-1.927, -4.088, 1.927], [-3.854, 0.0, 1.927], [-5.781, -4.088, 1.927], [-1.927, -2.725, 3.854], [-3.854, -6.812, 3.854], [-5.781, -2.725, 3.854], [-7.708, -6.812, 3.854], [-9.634, -8.175, 3.854], [-7.708, -1.362, 3.854], [-5.781, -8.175, 3.854], [-3.854, -1.362, 3.854], [-7.716, 0.001, 5.777], [-1.93, -4.102, 5.781], [-3.852, 0.002, 5.777], [-5.784, -4.089, 5.783], [-7.706, -5.449, 5.778], [-9.638, -9.537, 5.771], [-3.862, -5.449, 5.778], [-5.784, -9.523, 5.8], [-7.724, -1.403, 7.671], [-3.852, -1.403, 7.669], [-3.859, -6.78, 7.721], [-7.717, -6.78, 7.721], [-9.641, -8.138, 7.672], [-5.788, -8.146, 7.739], [-5.787, -2.749, 7.734], [-1.934, -2.765, 7.729], [-7.726, -0.025, 9.556], [-3.856, -0.025, 9.556], [-9.645, -9.604, 9.506], [-7.724, -5.424, 9.666], [-3.857, -5.424, 9.665], [-5.792, -9.562, 9.643], [-5.791, -4.076, 9.709], [-1.938, -4.035, 9.743], [-9.647, -8.277, 11.394], [-7.674, -1.224, 11.562], [-3.92, -1.22, 11.564], [-7.747, -6.873, 11.538], [-3.84, -6.873, 11.538], [-5.793, -8.225, 11.594], [-5.796, -2.702, 11.651], [-1.944, -2.559, 11.65], [-10.94, -10.562, 13.333], [-8.37, -10.563, 13.339], [-8.329, -6.086, 13.7], [-3.266, -6.088, 13.704], [-5.8, -10.449, 13.788], [-1.945, -3.898, 13.856], [-7.039, -3.809, 13.898], [-4.557, -3.809, 13.9], [-9.657, -8.417, 14.136], [-7.089, -8.323, 14.18], [-4.515, -8.322, 14.182], [-3.223, -1.617, 14.594], [-0.668, -1.619, 14.592], [-5.801, -1.5, 14.728], [-5.799, -6.062, 14.666], [-8.32, -4.828, 16.107], [-3.283, -4.828, 16.111], [-8.377, -9.234, 16.346], [-10.935, -9.235, 16.35], [-5.802, -9.204, 16.51], [-4.509, -2.615, 16.795], [-7.094, -2.614, 16.797], [-1.947, -2.682, 16.81], [-4.477, -6.983, 16.906], [-7.127, -6.983, 16.899], [-5.804, -4.783, 17.034], [-9.655, -6.947, 16.917], [-3.24, -0.37, 17.234], [-0.657, -0.372, 17.236], [-5.801, -0.388, 17.275], [-5.801, -10.711, 19.695], [-8.389, -10.759, 19.582], [-3.255, -2.043, 19.267], [-10.921, -10.759, 19.58], [-5.798, -2.12, 20.25], [-4.506, -4.172, 19.306], [-8.345, -2.044, 19.271], [-7.094, -4.174, 19.317], [-5.801, -6.397, 19.407], [-1.948, -4.198, 19.796], [-8.389, -6.376, 19.309], [-7.146, -8.603, 19.025], [-3.214, -6.375, 19.314], [-9.652, -8.582, 19.924], [-4.453, -8.602, 19.03], [-5.797, -8.914, 21.784], [-8.299, -8.89, 22.622], [-3.225, -0.211, 22.052], [-11.005, -8.888, 22.625], [-5.798, -0.144, 21.976], [-4.431, -2.329, 22.796], [-0.661, -0.212, 22.044], [-7.166, -2.329, 22.798], [-5.796, -4.388, 21.835], [-1.946, -2.384, 21.804], [-8.367, -4.549, 22.257], [-7.074, -6.728, 21.826], [-3.226, -4.549, 22.265], [-9.653, -6.771, 21.806], [-4.523, -6.724, 21.835]]}, "structure_relaxed_in_r2scan": {"lattice_angstrom": [[-7.707, 0.0, 0.0], [-3.854, -10.9, 0.0], [-0.043, -5.207, 41.377]], "species": ["Zn", "Zn", "Zn", "Zn", "Zn", "Zn", "Zn", "Zn", "Zn", "Zn", "Zn", "Zn", "Zn", "Zn", "Zn", "Zn", "Zn", "Zn", "Zn", "Zn", "Zn", "Zn", "Zn", "Zn", "Zn", "Zn", "Zn", "Zn", "Zn", "Zn", "Ga", "Ga", "P", "P", "Ga", "P", "P", "Ga", "P", "P", "P", "Ga", "Ga", "P", "Ga", "Ga", "Ga", "Ga", "Ga", "Ga", "P", "P", "P", "P", "Ga", "P", "Ga", "P", "Ga", "P", "Ga", "P", "Ga", "P", "Ga", "P", "Ga", "P", "Ga", "P", "Ga", "P", "Ga", "P", "Ga", "P", "Ga", "P", "Ga", "P", "Ga", "P", "Ga", "P", "Ga", "P", "Ga", "P", "Ga", "P", "Ga", "P", "Ga", "P", "Ga", "P", "Ga", "P", "Ga", "P", "Ga", "P", "Ga", "P", "Ga", "P", "Ga", "P", "Ga", "P", "P", "P", "P", "P", "Ga", "Ga", "Ga", "Ga", "Ga", "Ga", "P", "Ga", "Ga", "P", "P", "P", "Ga", "P", "P", "P", "P", "Ga", "Ga", "Ga", "Zn", "Zn", "Zn", "Zn", "Zn", "Zn", "Zn", "Zn", "Zn", "Zn", "Zn", "Zn", "Zn", "Zn", "Zn", "Zn", "Zn", "Zn", "Zn", "Zn", "Zn", "Zn", "Zn", "Zn", "Zn", "Zn", "Zn", "Zn", "Zn", "Zn", "Zn", "Zn", "Zn", "Zn", "Zn", "Zn", "Zn", "Zn", "Zn", "Zn", "Zn", "Zn", "Zn", "Zn", "Zn", "Zn", "Zn", "Zn", "Zn", "Zn", "Zn", "Zn", "Zn", "Zn", "Zn", "Zn", "Zn", "Zn", "Zn", "Zn"], "cartesian_positions_angstrom": [[-9.618, -7.897, -16.346], [-5.766, -5.672, -16.115], [-3.312, -5.78, -17.058], [-8.222, -5.788, -17.086], [-3.206, -1.384, -17.209], [-0.624, -1.378, -17.227], [-5.769, -10.046, -16.754], [-1.906, -3.632, -16.467], [-5.767, -1.346, -17.269], [-10.934, -10.066, -16.722], [-8.306, -10.06, -16.788], [-7.036, -3.534, -16.543], [-4.493, -3.527, -16.531], [-7.039, -7.856, -16.201], [-4.492, -7.846, -16.178], [-9.634, -5.919, -14.672], [-1.921, -1.424, -14.844], [-7.083, -1.592, -14.79], [-9.619, -10.416, -14.292], [-4.47, -1.605, -14.748], [-5.776, -8.626, -14.026], [-8.388, -3.728, -13.967], [-3.172, -3.743, -13.996], [-8.321, -8.286, -13.953], [-3.218, -8.31, -13.964], [-5.78, -3.834, -13.962], [-7.138, -5.963, -13.696], [-4.417, -5.981, -13.7], [-4.383, -10.673, -13.352], [-7.162, -10.663, -13.338], [-1.913, -2.731, -11.712], [-5.774, -2.569, -11.701], [-7.751, -1.246, -11.564], [-3.787, -1.259, -11.564], [-9.636, -8.144, -11.504], [-7.644, -6.862, -11.541], [-3.911, -6.856, -11.535], [-5.776, -8.26, -11.325], [-5.78, -4.022, -9.755], [-1.925, -4.074, -9.723], [-9.629, -9.571, -9.64], [-3.866, -5.402, -9.651], [-7.695, -5.402, -9.653], [-5.775, -9.637, -9.492], [-3.861, -0.05, -9.579], [-7.69, -0.05, -9.574], [-5.78, -2.761, -7.731], [-1.925, -2.748, -7.745], [-9.631, -8.151, -7.738], [-5.778, -8.146, -7.673], [-7.702, -6.786, -7.726], [-3.853, -6.786, -7.725], [-3.862, -1.401, -7.673], [-7.695, -1.402, -7.669], [-7.71, -5.449, -5.779], [-9.633, -9.524, -5.801], [-3.848, -5.45, -5.779], [-5.78, -9.539, -5.77], [-3.858, -0.001, -5.777], [-5.779, -4.102, -5.786], [0.006, -0.0, -5.775], [-1.926, -4.089, -5.791], [-5.781, -2.725, -3.854], [-7.708, -6.812, -3.854], [-1.927, -2.725, -3.854], [-3.854, -6.812, -3.854], [-5.781, -8.175, -3.854], [-3.854, -1.362, -3.854], [-9.634, -8.175, -3.854], [-7.708, -1.362, -3.854], [-3.854, 0.0, -1.927], [-5.781, -4.088, -1.927], [0.0, 0.0, -1.927], [-1.927, -4.088, -1.927], [-3.854, -5.45, -1.927], [-5.781, -9.538, -1.927], [-7.708, -5.45, -1.927], [-9.634, -9.538, -1.927], [-5.781, -8.175, 0.0], [-3.854, -1.362, 0.0], [-9.634, -8.175, 0.0], [-7.708, -1.362, 0.0], [-1.927, -2.725, 0.0], [-3.854, -6.812, 0.0], [-5.781, -2.725, 0.0], [-7.708, -6.812, 0.0], [-3.854, -5.45, 1.927], [-5.781, -9.538, 1.927], [-7.708, -5.45, 1.927], [-9.634, -9.538, 1.927], [-7.708, 0.0, 1.927], [-1.927, -4.088, 1.927], [-3.854, 0.0, 1.927], [-5.781, -4.088, 1.927], [-1.927, -2.725, 3.854], [-3.854, -6.812, 3.854], [-5.781, -2.725, 3.854], [-7.708, -6.812, 3.854], [-9.634, -8.175, 3.854], [-7.708, -1.362, 3.854], [-5.781, -8.175, 3.854], [-3.854, -1.362, 3.854], [-7.712, 0.002, 5.78], [-1.928, -4.093, 5.792], [-3.851, 0.002, 5.779], [-5.782, -4.082, 5.794], [-7.705, -5.446, 5.78], [-9.635, -9.533, 5.776], [-3.859, -5.445, 5.779], [-5.781, -9.521, 5.805], [-7.717, -1.388, 7.688], [-3.846, -1.389, 7.683], [-3.852, -6.772, 7.73], [-7.711, -6.771, 7.732], [-9.636, -8.132, 7.676], [-5.781, -8.139, 7.741], [-5.782, -2.736, 7.745], [-1.928, -2.75, 7.74], [-7.716, -0.02, 9.588], [-3.847, -0.018, 9.578], [-9.634, -9.601, 9.509], [-7.73, -5.404, 9.676], [-3.834, -5.407, 9.673], [-5.78, -9.55, 9.656], [-5.78, -4.072, 9.72], [-1.929, -4.007, 9.765], [-9.627, -8.276, 11.396], [-7.654, -1.212, 11.6], [-3.908, -1.187, 11.593], [-7.761, -6.84, 11.557], [-3.792, -6.844, 11.556], [-5.778, -8.089, 11.508], [-5.773, -2.672, 11.652], [-1.941, -2.53, 11.704], [-10.99, -10.604, 13.408], [-8.274, -10.614, 13.428], [-8.3, -6.136, 13.775], [-3.259, -6.133, 13.768], [-5.801, -10.517, 14.473], [-1.938, -3.961, 13.868], [-7.031, -3.862, 13.983], [-4.551, -3.856, 13.913], [-9.644, -8.488, 14.127], [-7.087, -8.356, 14.331], [-4.494, -8.35, 14.291], [-3.236, -1.766, 14.659], [-0.652, -1.761, 14.548], [-5.789, -1.551, 14.686], [-5.779, -6.098, 14.639], [-8.379, -4.766, 16.233], [-3.278, -4.769, 16.184], [-8.426, -9.087, 16.646], [-10.916, -9.088, 16.568], [-5.82, -9.083, 16.801], [-4.539, -2.585, 16.824], [-7.109, -2.58, 16.751], [-1.975, -2.666, 16.933], [-4.474, -6.895, 16.844], [-7.163, -6.905, 16.818], [-5.836, -4.724, 16.974], [-9.682, -6.817, 17.153], [-3.265, -0.355, 17.044], [-0.67, -0.348, 16.969], [-5.83, -0.354, 17.222], [-5.782, -10.625, 19.445], [-8.371, -10.625, 19.471], [-3.234, -1.922, 19.298], [-10.928, -10.629, 19.541], [-5.782, -1.946, 19.832], [-4.507, -4.063, 19.294], [-8.318, -1.933, 19.185], [-7.073, -4.077, 19.613], [-5.791, -6.252, 19.277], [-1.935, -4.076, 19.53], [-8.359, -6.245, 19.415], [-7.094, -8.453, 19.227], [-3.229, -6.24, 19.472], [-9.647, -8.463, 19.561], [-4.47, -8.455, 19.137], [-5.814, -9.114, 21.804], [-8.331, -9.073, 22.447], [-3.253, -0.4, 21.758], [-11.003, -9.068, 22.442], [-5.815, -0.322, 21.904], [-4.474, -2.476, 22.584], [-0.674, -0.395, 21.793], [-7.165, -2.476, 22.592], [-5.808, -4.65, 22.06], [-1.954, -2.553, 21.893], [-8.379, -4.719, 22.054], [-7.093, -6.926, 21.687], [-3.257, -4.712, 22.0], [-9.664, -6.964, 21.813], [-4.536, -6.931, 21.698]]}}], "notes_on_the_results": {"notes": ["in cell 1 the two interfaces together are rich in the semiconductor's anions, as the search could choose among a face's endings and add atoms; a real contact with fewer to draw on could have another barrier", "the search could add or remove atoms at the chemical potentials given, as if from a reservoir, and the interface energy includes what that gained; had the two crystals been their only source, with pure elements left over, the same cells would give 0.89 J/m², or less if those elements reacted in turn", "in cells 1 and 3 the thin contact has sheared, changed its structure or lost its order, as most atoms in its middle have left its crystal's sites, and the interface energy includes what that gained", "the learned potential has this contact's own cell up to 12% from r²SCAN's, so its choice of cells, and the strain energy that the interface energy rests on, are less sure"]}, "run_times": ["structure search with the learned potential PET-MAD, 4 runs (136 to 194 atoms): 699 to 1,249 s each on 16 vCPUs (AMD EPYC).", "r²SCAN relaxation in our DFT code, 4 runs (136 to 194 atoms): 100 to 498 s each on 16 vCPUs (AMD EPYC).", "r²SCAN single point in our DFT code (137 atoms): 1,095 s on 16 vCPUs (AMD EPYC).", "r²SCAN single point in our DFT code, 2 runs (136 to 141 atoms): 140 to 177 s each on 16 vCPUs (AMD EPYC).", "r²SCAN single point in our DFT code (194 atoms): 211 s on 60 vCPUs (AMD EPYC)."]}